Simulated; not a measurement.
{"formula": "SrCuScS3", "space_group": "Cmcm", "property": "point defect", "of": {"defect": "Cu on Sc's site"}, "method": {"name": "r²SCAN supercell at one k-point, searched from several starting structures in PBEsol, corrected for its size, and set against HSE06's band edges", "program": "VASP 6.6.1, with our DFT code for the band edges and the permittivity, and pydefect 0.10.1 for the correction"}, "notes": ["Charges from 0 to −4 were calculated, in a supercell of 60 atoms whose images lie 9.7 Å apart. There, at one mean-value k-point, away from Γ, VASP relaxed 20 defect structures with PBEsol, and then, with r²SCAN, the best at each charge that the defect held. A relaxation stops, often at its first step in the second functional, once it is predicted to gain under 4 meV more in the first or 8 meV in the second, and that gain is counted. One that runs out of steps may have up to 50 meV left. The size correction (after Kumagai and Oba) uses a static permittivity of 13 to 21 by axis.", "The remaining notes are on the crystal's structure and ground state.", "r²SCAN puts Cu's and Ag's filled d levels too high, so such a compound's gap is typically 0.6 to 1.1 eV too narrow, and can close."], "caution": "Some of these results are doubtful; see the notes after them.", "structure": {"cell": {"a": 3.827, "b": 12.906, "c": 9.744}, "sites": [["Sr", "4c", 0, 0.2522, 0.25], ["Cu", "4c", 0, 0.5292, 0.25], ["Sc", "4a", 0, 0, 0], ["S", "4c", 0, 0.9275, 0.25], ["S", "8f", 0, 0.3679, 0.5587]], "relaxed_in": "r²SCAN", "starting_structure": "a calculated one, made by putting other elements into a structure from the Materials Project or the Crystallography Open Database and relaxing it with the learned potential PET-OMat"}, "values": {"host_band_gap_eV": 1.89, "stable_charges": [0, -1, -2], "further_charges_may_be_stable": true, "transition_levels": [{"charges": "0/-1", "above_valence_band_eV": 0.0, "below_conduction_band_eV": 1.89, "kind": "probably a shallow acceptor"}, {"charges": "-1/-2", "above_valence_band_eV": 0.78, "below_conduction_band_eV": 1.11}], "formation_energy_with_fermi_level_at_valence_band_top_eV": {"0": 1.94, "-1": 1.94, "-2": 2.72}, "formation_energy_with_fermi_level_in_mid_gap_eV": 0.83, "growth_for_these_energies": {"favours_the_defect": "most", "chemical_potentials_from_elements_at_0_K_eV": {"Cu": -0.51, "Sc": -5.62}, "in_equilibrium_with": ["solid SrS from the Materials Project", "solid CuS from the Materials Project"]}, "opposite_growth": {"chemical_potentials_from_elements_at_0_K_eV": {"Cu": 0.0, "Sc": -3.77}, "in_equilibrium_with": ["elemental Cu", "solid SrS from the Materials Project", "solid SrSc₂S₄ from the Materials Project"], "adds_to_formation_energy_eV": 1.35}, "unpaired_electrons": {"0": 2, "-1": 1, "-2": 0}}, "ground_state": {"method": "r²SCAN", "program": "our DFT code", "energy_above_hull_meV_per_atom": 0, "magnetic_order": "none"}, "notes_on_the_results": {"notes": ["Aligned by the mean electrostatic potential, HSE06's valence-band top lies 0.56 eV below r²SCAN's, and its conduction-band bottom 0.16 eV above r²SCAN's, whose gap is 1.17 eV with the supercell's settings. Unless it is said below, a deep level stays put while those edges move, so its depth changes by that edge's shift.", "At a charge of 0 the hole has a wide orbital made of the band's own states, so that hole's energy is counted from the valence-band top, and moves with it from r²SCAN to HSE06.", "At a charge of −2, it has 3 S at 2.24 to 2.34 Å and 2 Cu at 2.48 to 2.94 Å, where Sc had 6 S at 2.62 Å and 4 Cu at 3.12 Å (of which 2 Cu are now 3.57 to 3.99 Å away and 3 S are now 3.17 to 3.62 Å away), and lies 1.0 Å off the site. At a charge of −1, with one unpaired electron and 30% of the atoms' spin on one Cu, it has 5 S at 2.36 to 2.67 Å and 3 Cu at 2.81 to 3.21 Å, where Sc had 6 S at 2.62 Å and 4 Cu at 3.12 Å (of which 1 Cu is now 3.44 Å away and 1 S is now 3.30 Å away), and lies 0.4 Å off the site. At a charge of 0, with two unpaired electrons, it has 6 S at 2.47 to 2.64 Å and 4 Cu at 3.10 to 3.18 Å, where Sc had 6 S at 2.62 Å and 4 Cu at 3.12 Å.", "The following capture's numbers are only for information, and aren't settled, since its level may in truth be shallow. At a charge of −1 the defect can capture an electron from the conduction-band bottom, which frees 1.11 eV. The atoms then move, by 11.3 amu^½ Å in mass-weighted distance, and give 0.43 eV to phonons, so the emission peaks at 0.68 eV. Of that relaxation, 0.16 eV is the correction for the cell's size, mostly for the ions' polarisation beyond it. The motion and its forces are only those within the cell. By the forces that set off that motion, the phonons' mean energy is 17 meV, and so the Huang–Rhys factor is 25. That makes the band 0.20 eV wide at half its height in the cold, and 0.36 eV at 300 K. The two states' parabolas cross 0.27 eV up, which is the classical barrier to capture without light. Any error in HSE06's gap passes into these energies.", "Where Cu has a partly filled d or f shell, its levels are less sure, since r²SCAN misplaces such a shell. No run was made at a positive charge, since the search stops where PBEsol shows no level of the defect's own for more holes, so such a state isn't ruled out.", "With the Fermi level less than 0.53 eV below the conduction-band bottom its energy is below zero, so it would form until it had pushed the Fermi level back.", "The level (0/−1) is probably shallow, since nearly all of its depth is the correction for the cell's size. The depth of the level (−1/−2) is nearly all the valence-band top's move to HSE06's and the size correction, so it may in truth be shallow. Each charge's spin was chosen at a k-point that splits degenerate levels, and in PBEsol unless another came close there, so a higher one may be the true one. Only the nearest neighbours are listed, so longer bonds may be left out."], "on_the_method": {"known_error": "This sort of defect wasn't checked systematically, but donors' levels deeper than 0.1 eV were 0.4 eV from measured ones on average, and anion vacancies' 0.6 eV; formation energies were 0.5 eV off for Schottky and Frenkel pairs, nearly all in halides, and a like calculation of neutral oxygen vacancies was 0.8 eV off."}}, "run_times": {"this_property": ["Our DFT code, r²SCAN single point (12 atoms, 48 k-points): 9 s on 4 vCPUs (Intel Xeon).", "Our DFT code, HSE06 single point with band energies (12 atoms, 96 k-points, bands at 1 k-point): 73 s on 16 vCPUs (AMD EPYC).", "Our DFT code, r²SCAN single point with band energies (12 atoms, 96 k-points, bands at 4 k-points): 16 s on 4 vCPUs (Intel Xeon).", "Our DFT code, r²SCAN DFPT Γ-point phonons, permittivity and Born charges with their ground state (12 atoms, 96 k-points, further k-points of its own for the field's response): 53 s on 16 vCPUs (AMD EPYC).", "pydefect, finite-size charge corrections, 31 runs: 1 to 4 s each on 4 vCPUs, summing to 80 s.", "Its runs, timed or not, include those on the perfect crystal, and any on an element, but not those behind its hull of competing phases."]}}